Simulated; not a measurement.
{"formula": "AgAuSn4", "space_group": "P2/m", "property": "relaxed structure and formation energy", "method": {"name": "r²SCAN", "program": "dft", "known_error": "On alloys and other crystals with few anions or none in our tests, it missed measured formation enthalpies by 0.05 eV per atom and volumes by 1.5% on average. Its competing phases and elements may have used any of our builds. Put on one zero, their energies agreed within 0.13 meV per atom in nine of ten, but about one magnetic run in fifty ended in another state."}, "notes": ["DFT took every step of the relaxation. No distortion of lower symmetry was looked for, except any that an order of spins or orbitals brings, so the crystal may be unstable against one.", "The values with spin–orbit coupling rest on a further run, with no atom moved. All the others leave it out.", "The hull is built from a list of measured and predicted phases of these elements, in the same method. Most of those were relaxed by a learned potential and then loosely by DFT, which in a few left the potential's cell as it was.", "In our tests the cohesive energies of 22 transition metals missed by 0.4 eV per atom on average, and a compound carries its elements' errors in proportion.", "The states at the Fermi level are averaged over about 0.1 eV.", "A label such as Sn1 counts that element's sites, in the structure's order.", "The formation energy is relative to fcc Ag, fcc Au and grey Sn.", "Our list of phases has no other structure of this formula, so none was compared.", "r²SCAN puts grey tin, the reference for Sn, about 0.1 eV per atom too far below white tin, the metal (against the real difference in Mehl et al., arXiv:2010.07168). So a metal's formation energy can be about 0.1 eV too high for each Sn atom, as our fit to measured intermetallics also finds, with a wide scatter. That changes its energy above the hull only where elemental Sn is a competing phase."], "structure": {"cell": {"a": 4.777, "b": 4.69, "c": 6.818, "beta": 94.22}, "sites": [["Ag", "1a", 0, 0, 0], ["Au", "1h", 0.5, 0.5, 0.5], ["Sn", "2m", 0.482, 0, 0.7513], ["Sn", "2n", 0.0153, 0.5, 0.744]], "relaxed_in": "r²SCAN", "before_relaxation": {"source": "a calculated one from the Alexandria database", "space_group": "P-1", "cell": {"a": 4.757, "b": 4.833, "c": 6.857, "alpha": 86.14, "beta": 84.19, "gamma": 89.38}, "sites": [["Ag", "1a", 0, 0, 0], ["Au", "1h", 0.5, 0.5, 0.5], ["Sn", "2i", 0.0206, 0.4853, 0.2485], ["Sn", "2i", 0.4774, 0.0123, 0.2558]]}}, "values": {"formation_energy_eV_per_atom": 0.048, "energy_above_hull_meV_per_atom": 96, "cohesive_energy_eV_per_atom": 3.17, "band_gap_eV": 0.0, "states_at_fermi_level_per_eV_per_atom": 0.43, "unenhanced_sommerfeld_coefficient_mJ_per_K2_per_mol_of_atoms": 1.0, "density_g_per_cm3": 8.5, "volume_Å3_per_atom": 25.38, "magnetic_order": "none", "formation_energy_with_spin_orbit_eV_per_atom": 0.047, "band_gap_with_spin_orbit_eV": 0.0, "states_at_fermi_level_with_spin_orbit_per_eV_per_atom": 0.44, "dimensions_of_bonding": 3, "is_polar": false, "nearest_neighbours_Å": {"Au–Sn": 2.87, "Ag–Sn": 2.89}, "neighbours": {"Ag": "8 Sn (2 at 2.89, 4 at 2.93 and 2 at 2.96 Å) [cube]", "Au": "8 Sn (2 at 2.87, 4 at 2.91 and 2 at 2.95 Å) [cube]", "Sn1": "2 Ag at 2.89 and 2.96 Å, 2 Au at 2.91 Å and 6 Sn at 3.23 to 3.47 Å", "Sn2": "2 Au at 2.87 and 2.95 Å, 2 Ag at 2.93 Å and 6 Sn at 3.23 to 3.50 Å"}, "lowest_mixture_of_other_formulas": [{"formula": "Au2Sn3", "space_group": "Pnma", "share_of_atoms": 0.417, "formation_energy_eV_per_atom": -0.115, "structure_is_from": "our own calculations"}, {"formula": "Sn", "share_of_atoms": 0.417}, {"formula": "Ag", "share_of_atoms": 0.167}], "energy_above_that_mixture_meV_per_atom": 96}, "notes_on_the_results": {"notes": ["The crystal's relaxation began in space group P-1 with 6 atoms in the primitive cell, and ended within 0.03 Å of the higher symmetry of space group P2/m.", "No lower state came from starting with parallel spins."]}, "run_times": {"relaxation_and_ground_state": ["The learned potential PET-MAD, first guess at the structure, which DFT may not use (6 atoms): 16 s on 4 vCPUs (AMD EPYC).", "r²SCAN single point, 7 runs (6 atoms): from 8 s (216 k-points, light settings) to 19 s (594 k-points) on 4 vCPUs (AMD EPYC), summing to 84 s.", "r²SCAN single point, 2 runs (6 atoms, 210 k-points, spin-polarised, light settings): 9 to 10 s each on 16 vCPUs (AMD EPYC).", "r²SCAN relaxation, 6 runs (6 atoms): from 9 s (96 k-points, 6 steps) to 43 s (600 k-points, 11 steps) on 16 vCPUs (AMD EPYC), summing to 2.1 min.", "r²SCAN single point with band energies (6 atoms, 288 k-points, bands at 415 k-points): 9 s on 16 vCPUs (AMD EPYC).", "r²SCAN single point with density of states (6 atoms, 126 k-points, 1,008-point k-mesh for the density of states): 7 s on 16 vCPUs (AMD EPYC).", "r²SCAN+SOC single point with density of states (6 atoms, 126 k-points, 1,008-point k-mesh for the density of states): 29 s on 16 vCPUs (AMD EPYC).", "Together these used 58 vCPU-minutes."]}}